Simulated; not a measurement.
{"formula": "Zr2Pd9Te", "space_group": "P4/mmm", "property": "optical response and colour of a metal", "method": {"name": "r²SCAN", "program": "dft", "known_error": "In our tests on 21 metals, its reflectance near 633 nm missed the measured one by 4 percentage points in the median, but by 19 to 28 in copper, TiN and AuAl₂, and in an earlier test by 38 in VN."}, "notes": ["The spectrum is that of independent particles, without local fields or spin–orbit coupling. The free electrons' damping isn't calculated, but taken as 0.1 eV. The transitions between bands are smeared by 0.1 eV, and their lifetimes, which would smooth peaks and dips, are left out.", "A reflectance is a flat surface's at normal incidence, and the colour is that of its mirror reflection in daylight. They and ε are means over polarisations. The film is free-standing and has that mean ε, and the sunlight is AM1.5G. The sphere is far smaller than the wavelength, and a value for a range is a mean over photon energy.", "The lowest plasmon is taken as the first energy at which ε₁ rises through zero with an ε₂ under 2, or under 5 if that zero is sharp."], "values": {"unscreened_plasma_energy_of_free_electrons_eV": 3.24, "least_unscreened_plasma_energy_over_polarisations_eV": 2.01, "polarisation_of_plasmon_and_onset": "across c", "lowest_plasmon_eV": null, "interband_onset_eV": null, "reflectance_percent": {"450 nm": 60, "550 nm": 60, "633 nm": 56, "650 nm": 55}, "permittivity_at_633_nm": {"ε1": 18, "ε2": 30}, "interband_ε2": {"0.5 eV": 30, "0.75 eV": 23, "1 eV": 22, "1.25 eV": 23, "1.5 eV": 21, "2 eV": 31, "3 eV": 16, "5 eV": 8.9}, "colour_CIELAB": {"L*": 81, "a*": -2, "b*": 0, "C*": 2}, "sunlight_absorbed_by_an_opaque_piece_percent": 45, "daylight_through_a_10_nm_film_percent": 12, "width_of_hyperbolic_range_eV": 0.01, "absorption_of_a_small_sphere_in_water_um2_per_um3": {"400 to 700 nm": 10, "700 to 1350 nm": 3.6}, "mean_interband_ε2_from_800_to_2500_nm": 24}, "structure": {"cell": {"a": 4.008, "c": 12.198}, "sites": [["Zr", "2g", 0, 0, 0.3346], ["Pd", "1c", 0.5, 0.5, 0], ["Pd", "2e", 0, 0.5, 0.5], ["Pd", "2h", 0.5, 0.5, 0.3384], ["Pd", "4i", 0, 0.5, 0.1779], ["Te", "1a", 0, 0, 0]], "relaxed_in": "r²SCAN", "starting_structure": "a calculated one from the Alexandria database"}, "ground_state": {"method": "r²SCAN", "program": "dft", "energy_above_hull_meV_per_atom": 29, "magnetic_order": "none"}, "notes_on_the_results": {"notes": ["The free electrons' plasma energy is 3.24 eV (3.7 across c and 2.0 along c). The plasmon is given for light polarised across c, where the crystal conducts best. That polarisation's ε₁ first rises through zero at 0.83 eV, but with an ε₂ of 17 that is too damped to count as a plasmon. That polarisation has no plasmon up to 24 eV.", "Up to 8 eV, the mean ε₂ of the transitions between bands has a local peak of 36 at 2.2 eV. For light polarised across c, the ε₂ of the transitions between bands is already over 1 at 0.3 eV, the lowest energy that is looked at, so no onset is given.", "At 633 nm, depending on the polarisation, it reflects 57% across c and 54% along c, a contrast of 3 points.", "Between 0.5 and 5 eV, a small sphere of it in water absorbs with its most prominent peak at 3.12 eV, where its cross-section for each volume is 23 μm² per μm³ and ε is −0.98 + 14i for the polarisation that absorbs most. By 5 eV that cross-section has risen further, to 60. The sphere's plasmon needs ε₁ near −3.5 and a small ε₂.", "From 0.3 eV, the lowest energy that is looked at, to 0.83 eV, ε₁ is negative for one polarisation and positive for another, and that is the widest of several such stretches. But to count as hyperbolic it has to be larger in size than ε₂ in both, and no such range is 0.05 eV wide. Within that stretch it comes nearest at 0.39 eV, where ε is −50 + 45i across c and 27 + 26i along c."]}, "run_times": {"this_property": ["r²SCAN single point with independent-particle optics (12 atoms, 324 k-points, 162-point k-mesh for the optics, 216 bands, k·p interpolation between the k-points): 4.0 min on 4 vCPUs (Intel Xeon)."]}}